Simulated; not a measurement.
{"formula": "FePS3", "space_group": "C2/m", "property": "the optical frequencies, with the atoms that move in each", "method": {"name": "lattice dynamics at Γ, starting from the crystal as relaxed in rVV10", "program": "VASP 6.6.1", "run_in": "rVV10", "as_run": ["VASP calculated the vibrations at Γ from displacements in rVV10, for the relaxed crystal, in its magnetic order and averaged over that order's domains."], "in_general": "The harmonic frequencies at the zone centre of the primitive cell are calculated in the ground state's own method and magnetic order, for a metal or an insulator. They leave out the longitudinal shift, anharmonicity and the rest of the zone, so they can't show that a crystal is stable. Against 15 or more crystals' measurements, r²SCAN's and HSE06's highest frequency was typically 2 or 3% off, more if soft. Our DFT code gives the force constants, or VASP the forces on displaced atoms, from which our own scripts take them. The scripts impose the crystal's symmetry and the acoustic sum rule, and find the modes."}, "notes": ["VASP calculated the vibrations at Γ from displacements in rVV10, for the relaxed crystal, in its magnetic order and averaged over that order's domains."], "structure": {"cell": {"a": 6.037, "b": 10.161, "c": 6.688, "beta": 106.71}, "sites": [["Fe", "4g", 0, 0.1391, 0], ["P", "4i", 0.4314, 0, 0.8266], ["S", "4i", 0.2641, 0, 0.2604], ["S", "8j", 0.2581, 0.3297, 0.2417]], "relaxed_in": "rVV10", "starting_structure": "a measured one from the Crystallography Open Database"}, "values": {"lowest_optical_vibration_at_Γ_in_cm⁻¹": 70, "highest_vibration_at_Γ_without_the_longitudinal_shift_in_cm⁻¹": 533}, "notes_on_the_results": {"notes": ["Optical vibrations at Γ in cm⁻¹, each with the element that has the largest share of its kinetic energy: 70 (65% Fe), 82 (52% S), 126 (72% S), 128 (62% S), 133 (43% Fe), 149 (83% Fe), 158 (49% Fe), 166 (65% S), 167 (58% S), 203 (64% S), 207 (100% S), 208 (97% S), 211 (70% S), 221 (70% S), 229 (82% S), 248 (88% S), 249 (79% S), 258 (70% S), 260 (89% S), 267 (81% S), 341 (82% S), 403 (75% S), 498 (69% P), 513 (59% P), 525 (74% P), 528 (62% P), 533 (59% P). In a polar crystal these are the transverse frequencies.", "Each element's frequency in cm⁻¹, if one of its atoms moved in every primitive cell, all in step, with the other atoms held, as a root mean square over sites and directions: Fe 148, P 409 and S 265. The root mean square of all the frequencies at Γ, with the three acoustic ones as zero, is 283 cm⁻¹."]}, "run_times": {"this_calculation": ["VASP, rVV10 forces in one displaced cell for Γ phonons, 30 runs (20 atoms, 108 k-points, spin-polarised): 15 to 33 min each on 16 vCPUs, summing to 9.5 h."]}}